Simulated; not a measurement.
{"fragment": "HF", "formula": "HF", "face": "W(110)", "about": "Part of a network of reactions for the thermal atomic layer deposition of W on itself. The slab was cut from the crystal at rev-vdW-DF2's lattice (a = 3.172 Å), and is 6.7 Å thick, with its lowest 50% of atoms held. In rev-vdW-DF2's tests of this slab with Cl, CO and an adatom, a finer k-mesh than the energies' moved an energy of adsorption by up to 0.04 eV (2.1%), a wider cell (where the site was the same) by 0.010 eV (0.5%), and more held layers by 0.02 eV (0.8%), where the percentages are of those energies' mean size.", "method": "Plane-wave PAW DFT. rev-vdW-DF2 made the structures and vibrations, from starts that learned potentials proposed, and r²SCAN+rVV10, optB88-vdW and RPBE are single points on those structures. optB88-vdW is close kin to rev-vdW-DF2, so their agreement shows little, and RPBE has no dispersion, so it binds large fragments too weakly. A star marks what is adsorbed. Each fragment is alone in its cell on a clean face, where a film that grows is crowded and rough. Energies are electronic, with no zero-point energy unless they say so. The slab is W64, with its lowest 32 atoms held, in a cell of 1.14 nm² by 22.5 Å, with a dipole correction. Its k-mesh is 3×3 for structures and 3×3 for energies, which are extrapolated from a Gaussian smearing of 0.2 eV. Each energy had a search for lower electronic states. rev-vdW-DF2's also tested for a magnet, and the other methods have spin only where it found one. Free molecules and solids were relaxed in rev-vdW-DF2 too, in cells and meshes of their own, and each method has one cutoff for them and the slab. Atoms count as bonded within 1.22 times the sum of their covalent radii plus 0.1 Å, and hollows of different stacking aren't told apart. Wavenumbers are with the slab held still, so by the reduced mass the stretch of a bond to one of its atoms is too low, by up to about half where that atom is much the lighter.", "search": "The learned potential PET-MAD relaxed 32 starts, which were made by docking it at random sites. It then tried 16 changes to the lowest. Another learned potential relaxed 48 more starts. DFT relaxed 2 of the proposed structures.", "known_errors": ["Against 9 binding energies of H, O and small molecules on Ru, Rh and Ir, derived from measurements, the mean absolute error was 0.33 eV (29% of the mean size) in rev-vdW-DF2, 0.49 (43%) in r²SCAN+rVV10, 0.33 (29%) in optB88-vdW and 0.29 (25%) in RPBE. In rev-vdW-DF2, all of them were too strong. RPBE's error is mostly that of NH₃ and two alkanes, which it binds too weakly or not at all. In rev-vdW-DF2, 7 differences between them of over 0.2 eV (0.61 on average) were 25% off, and 100% had the right sign. So rev-vdW-DF2 missed our pass mark (0.2 eV and 25%, with differences under 50% off and 85% right in sign). Trends between faces are barely tested. No measured case had a halogen, a precursor or a large ligand, or was on Mo or a compound.", "A random 75 early fragments were searched again, about three times as hard and from another seed. In rev-vdW-DF2 that found a state over 0.1 eV lower (3% of a mean formation energy) in 6 of them, by at most 0.8 eV. The larger ones among them had had about 50 to 65 starts on PET-MAD, where later ones have 112."], "first_starts_that_became_something_else_on_PET-MAD": {"F* + H*": 10}, "adsorption_energy_eV": {"reaction": "HF(g) → HF*", "rev-vdW-DF2": -0.31, "r²SCAN+rVV10": -0.41, "optB88-vdW": -0.31, "RPBE": -0.04, "range": "0.37 eV, 138% of their mean size (0.10 eV without RPBE)", "signs": "agree"}, "desorption": {"about": "Whole, by detailed balance with an ideal gas, assuming that every collision sticks with no barrier, on 15 sites a nm². It may react sooner. The adsorbate's atoms vibrate harmonically on a rigid slab, with imaginary modes and those under 50 cm⁻¹ raised to that, which understates the entropy of what is loosely bound.", "°C": [200, 300, 400], "rev-vdW-DF2_zero_point_change_on_adsorbing_eV": 0.01, "free_energy_of_adsorption_at_10_Pa_eV": {"rev-vdW-DF2": [0.64, 0.83, 1.02], "r²SCAN+rVV10": [0.53, 0.73, 0.92], "optB88-vdW": [0.63, 0.83, 1.02]}, "log10_rate_constant_per_s": {"rev-vdW-DF2": [11.0, 11.5, 11.8], "r²SCAN+rVV10": [9.9, 10.6, 11.0], "optB88-vdW": [11.0, 11.5, 11.8], "range": [1.1, 0.9, 0.8]}, "unbound_at_this_structure_or_too_weakly_bound_for_a_rate_in": ["RPBE"]}, "in_rev-vdW-DF2": {"bonded": "F to 1 W", "bonds_to_the_slab_Å": {"F1–W(s)": [2.44]}, "own_bonds_Å": {"F1–H2": 0.97}, "bader_charge_e": -0.11, "bader_charges_e": {"F1": -0.74, "H2": 0.63}, "work_function_eV": {"clean": 5.02, "with_it": 5.01}, "d_band_centre_of_the_bonded_atoms_when_clean_eV": 0.0, "largest_move_of_a_slab_atom_Å": 0.04, "wavenumbers_cm-1": "58 98 151 151 554 3130", "poses_and_their_eV_above_it_on_the_structures_mesh": [["F to 1 W", 0.0], ["F to 1 W", 0.04]], "structure_Å": "F1 0.00 0.00 2.46; H2 0.54 0.76 2.19; W(s) -0.20 -0.28 0.04"}, "run_times": ["a search for a fragment's poses with the learned potential PET-MAD (66 atoms): 108 s on 16 vCPUs (Intel Xeon).", "relaxations with a learned potential, and not DFT (66 atoms): 8 s on one shared H100.", "rev-vdW-DF2 relaxation of a slab, 3 runs (64 to 66 atoms): 78 to 218 s each on 16 vCPUs (AMD EPYC, Intel Xeon).", "rev-vdW-DF2 single point on a slab, with a search for lower electronic states, 3 runs (64 to 66 atoms): 35 to 337 s each on 16 vCPUs (AMD EPYC).", "r²SCAN+rVV10 single point on a slab, with a search for lower electronic states, 2 runs (64 to 66 atoms): 196 to 366 s each on 16 vCPUs (Intel Xeon).", "optB88-vdW single point on a slab, with a search for lower electronic states, 2 runs (64 to 66 atoms): 75 to 89 s each on 16 vCPUs (AMD EPYC, Intel Xeon).", "RPBE single point on a slab, with a search for lower electronic states, 2 runs (64 to 66 atoms): 36 to 52 s each on 16 vCPUs (AMD EPYC).", "rev-vdW-DF2 force constants of an adsorbate by finite differences in the DFT code (66 atoms): 568 s on 16 vCPUs (Intel Xeon)."]}